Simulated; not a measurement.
{"formula": "NaLaPo2", "space_group": "R-3m", "property": "orbital make-up of the electronic states", "method": {"name": "r²SCAN+rVV10, with Löwdin's projections of the states", "program": "our DFT code", "known_error": "In our tests on 61 crystals, our DFT code and VASP agreed within 0.05 eV on a centre and 1 point on a share nine times in ten, but another choice of orbitals often changes a share by 10 to 60% of itself, and typically moves a centre by 0.1 eV, or by 0.3 for an early metal's d and 0.7 for a metal's p."}, "notes": ["Our DFT code projects the states on free atoms' orbitals, made orthogonal by Löwdin's method, and our own script averages over energy, so counts and shares are approximate.", "A shell's centre is the mean energy of the middle 80% of its filled states, over all its element's atoms, and its marks are the means around their 10% and 90% points. Its count includes its share of the bonds, so a formally empty shell has one too.", "Energies are from the valence-band top, and states are counted down to −12 eV, or −17 for La 5d and Po 6p. A shell may have gaps between its marks, so its centre is a mean and needn't be a level. Weight in a distant band can pull a mark far out, and the centre too.", "The shares of the highest filled and the lowest empty state are means over any states that are degenerate with them. Those within 0.3 eV can differ, since a flatter band nearby can outweigh that state.", "The rest of the states lies in shells that aren't named, such as most elements' outer s, or in no orbital, as between the atoms. Most metals' empty p shells aren't projected on, so their neighbours' counts and shares take in part of that weight.", "The d shell of La is wide enough to take in part of the neighbours' states, so its weight in the filled states can be too high.", "The f shell of La is empty in the free atom, so its count is mixed in from other states, and its weight in the filled states depends much on the projection.", "r²SCAN puts the empty f levels of La too low, so their share of the lowest empty states can be too high.", "These states are calculated without spin–orbit coupling, which would split Po 6p.", "The remaining notes are on the crystal's structure and ground state.", "Nearly all the compounds of Po from which the hull is built are copies of like elements' compounds, so a missing competing phase is likelier than usual.", "Without spin–orbit coupling, the gap in r²SCAN+rVV10 of a compound of Pb, Bi or Po can be far wider than the real one, as it is in PbTe and Bi₂Te₃.", "With spin–orbit coupling a gap in r²SCAN+rVV10 is usually too narrow, so it needn't be nearer the real one than the gap without."], "values": {"filled_shells": {"La 5d": {"electrons_per_atom": 1.8, "centre_eV": -1.86, "lower_mark_eV": -8.0, "upper_mark_eV": -0.9}, "La 4f": {"electrons_per_atom": 0.2, "centre_eV": -0.8, "lower_mark_eV": -2.4, "upper_mark_eV": -0.2}, "Po 6p": {"electrons_per_atom": 4.7, "centre_eV": -1.44, "lower_mark_eV": -2.5, "upper_mark_eV": -0.5}}, "shares_within_0.3_eV_of_the_valence_band_top_percent": {"Po 6p": 87, "La 4f": 8, "La 5d": 3, "the rest": 2}, "shares_within_0.3_eV_of_the_conduction_band_bottom_percent": {"La 5d": 79, "Po 6p": 8, "La 4f": 5, "the rest": 9}, "shares_of_the_highest_filled_state_percent": {"Po 6p": 88, "La 4f": 11, "the rest": 2}, "shares_of_the_lowest_empty_state_percent": {"La 5d": 85, "Po 6p": 6, "the rest": 9}}, "structure": {"cell": {"a": 4.707, "c": 22.719}, "sites": [["Na", "3a", 0, 0, 0], ["La", "3b", 0, 0, 0.5], ["Po", "6c", 0, 0, 0.2494]], "relaxed_in": "r²SCAN+rVV10", "starting_structure": "a guess, made by putting other elements into another crystal's structure, with its cell estimated from like compounds, by learned potentials and a fit to DFT's volumes"}, "ground_state": {"method": "r²SCAN+rVV10", "program": "our DFT code", "energy_above_hull_meV_per_atom": 0, "magnetic_order": "none"}, "run_times": {"this_property": ["Our DFT code, r²SCAN+rVV10 single point with density of states (4 atoms, 6×6×6 k-mesh, 14×14×14 k-mesh for the density of states): 9 s on 16 vCPUs (AMD EPYC)."]}}